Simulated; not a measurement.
{"formula": "BaZnPF", "space_group": "P4/nmm", "property": "band gap", "method": {"name": "HSE06, without phonons or spin–orbit coupling, but for the values that name the coupling", "program": "dft", "known_error": "In our tests on 150 semiconductors to which it gave 1 to 4 eV, HSE06 missed the measured gap by 0.3 eV on average, and was up to about 1 eV too narrow in ionic ones."}, "structure": {"origin_choice": 2, "cell": {"a": 4.142, "c": 9.497}, "sites": [["Ba", "2c", 0.25, 0.25, 0.3312], ["Zn", "2a", 0.75, 0.25, 0], ["P", "2c", 0.25, 0.25, 0.8532], ["F", "2b", 0.75, 0.25, 0.5]], "relaxed_in": "r²SCAN", "starting_structure": "a measured one from the Crystallography Open Database"}, "values": {"band_gap_eV": 1.22, "gap_type": "direct", "valence_top_at": "Γ", "conduction_bottom_at": "Γ", "least_direct_gap_eV": 1.22, "band_gap_with_spin_orbit_eV": 1.2}, "ground_state": {"method": "r²SCAN", "program": "dft", "energy_above_hull_meV_per_atom": 0, "band_gap_eV": 0.72, "magnetic_order": "none"}, "notes_on_the_results": {"notes": ["The gap with spin–orbit coupling is HSE06's, less the 0.02 eV that the coupling takes from the gap in r²SCAN on this structure."]}, "run_times": {"this_property": ["HSE06 single point (8 atoms, 147 k-points): 29 s on 16 vCPUs (AMD EPYC).", "r²SCAN+SOC single point with band energies (8 atoms, 100 k-points, with a search for the band edges): 43 s on 16 vCPUs (AMD EPYC).", "Together these used 19 vCPU-minutes.", "Of these, the runs added for a study of the band edges with spin–orbit coupling used 11 vCPU-minutes."]}}